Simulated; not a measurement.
{"formula": "Ca6N3HI2", "space_group": "P-3m1", "property": "effective masses", "method": {"name": "r²SCAN without spin–orbit coupling or phonons, as the bare bands' conductivity masses, averaged over each edge's carriers at 300 K", "program": "The DFT code and BoltzTraP2 26.3.1", "known_error": "In our tests against HSE06 with spin–orbit coupling, r²SCAN's mean masses were 8% off for the electrons of 12 semiconductors and 13% off for the holes of nine, which were mostly too light."}, "notes": ["A carrier's mass is the harmonic mean over directions.", "The distance to the next band is the least at one k-point, among the states within 0.1 eV of the edge.", "Spin–orbit coupling on its heavy atoms can change the masses markedly.", "Spin–orbit coupling splits a degenerate valence top, and can make the holes' density-of-states mass lighter.", "Values are capped at 50 mₑ. A heavier mass is only rough, and the interpolation's noise can make it far too light.", "The remaining notes are on the crystal's structure and ground state.", "The gap in r²SCAN is typically 20 to 30% too narrow, by our tests.", "With spin–orbit coupling a gap in r²SCAN is usually too narrow, so it needn't be nearer the real one than the gap without."], "structure": {"cell": {"a": 3.737, "c": 20.302}, "sites": [["Ca", "2c", 0, 0, 0.3014], ["Ca", "2d", "1/3", "2/3", 0.0593], ["Ca", "2d", "1/3", "2/3", 0.5801], ["N", "1a", 0, 0, 0], ["N", "2d", "1/3", "2/3", 0.3607], ["H", "1b", 0, 0, 0.5], ["I", "2d", "1/3", "2/3", 0.8196]], "relaxed_in": "r²SCAN", "starting_structure": "a calculated one, made by putting other elements into a structure from the Materials Project or the Crystallography Open Database and relaxing it with the learned potential PET-OMat"}, "values": {"electron_mass_mₑ": 1.3, "electron_masses_by_direction_mₑ": {"in the ab plane": 1.1, "along c": 2.3}, "electron_density_of_states_mass_mₑ": 2.3, "effective_density_of_conduction_states_at_300_K_per_cm3": 9e+19, "conduction_bottom_at": "L", "distance_to_the_next_conduction_band_eV": 0.13, "hole_mass_mₑ": 2.8, "hole_masses_by_direction_mₑ": {"in the ab plane": 1.9, "along c": "over 50"}, "hole_density_of_states_mass_mₑ": 3.6, "effective_density_of_valence_states_at_300_K_per_cm3": 1.7e+20, "valence_top_at": "A", "distance_to_the_next_valence_band_eV": 0.0}, "ground_state": {"method": "r²SCAN", "program": "dft", "energy_above_hull_meV_per_atom": 18, "magnetic_order": "none"}, "notes_on_the_results": {"notes": ["Holes, whose edge lies at A: 1.87 mₑ in the ab plane and 120 along c, with a harmonic mean of 2.79. Their density-of-states mass, with all bands and valleys, is 3.62 mₑ. Two bands meet at the edge, to within 5 meV."]}, "run_times": {"this_property": ["r²SCAN single point with band energies, 2 runs (12 atoms, 36 k-points): 9 s (bands at 9 k-points) and 13 s (bands at 32 k-points) on 4 vCPUs (Intel Xeon).", "r²SCAN single point with band energies, 4 runs (12 atoms, 36 k-points): from 12 s (bands at 107 k-points) to 27 s (bands at 320 k-points) on 16 vCPUs (Intel Xeon), summing to 77 s.", "BoltzTraP2, band interpolation and Boltzmann transport (12 atoms, 9 bands, 246 irreducible k-points): 13 s on 4 vCPUs (AMD EPYC).", "Together these used 23 vCPU-minutes."]}}